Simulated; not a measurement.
{"material": "amorphous SiO₂/largely crystalline HfO₂ with an oxide layer of 75% Sr and 25% Ca", "family": "dipole layers between amorphous silica and largely crystalline hafnia", "design": {"dopant": "Sr", "codopant": "Ca", "share": 25}, "added_cations_1e14_per_cm2": {"Ca": 1.81, "Sr": 5.44}, "method": "Learned potentials made this structure. NEP89 quenched the two films, and PET-MAD relaxed them, and then, with every mass set to 25 u, melted the middle of the stack at 5000 K, held it at 3200 K for 4.5 ps, cooled it to 1400 K in 9 ps and then to 100 K, and relaxed it. r²SCAN at 500 eV (PAW, Γ point, dipole correction) then relaxed it for up to 12 steps, towards 0.12 eV/Å. Atoms tagged 0 stayed where the potentials put them, and those tagged 2 moved as one body. The undoped stacks' and crystalline oxides' values were calculated beforehand in the DFT code, with the same PAW files. A threshold shift is the vacuum step of a blank, which is the same stack with a layer of HfO₂, less this stack's.", "check_against_measurements": "This method missed its check: for six elements, differences between mean shifts were 0.32 V off, where 0.25 was allowed and predicting no change gives 0.44. That supports a large change's direction, and not its size. The other quantities are unchecked. No measured shift was compared for Ca. Measured with Sr alone, in other stacks: the most negative of five caps of unknown dose (Kirsch et al., Applied Physics Letters, 2008), whose shifts were 0.25 to 0.6 V in size (Sivasubramani et al., VLSI Symposium 2007).", "limits": "There is no silicon channel, gate metal or fixed charge, and the layer was put at the interface by hand. The potentials have no explicit long-range electrostatics. PET-MAD's energies favour large dipoles more than r²SCAN's do, so it probably exaggerates differences between layers. The slab's free faces can set its gap. The melt's height is fixed by an assumed volume for each oxide, which the added thickness mostly repeats.", "note": "This is one small glass. Its step scatters from glass to glass by 0.6 to 1.2 V, depending on the layer, so only the mean of many is a prediction. A state's shares are as the DFT code divides it among the atoms, and another division would give other shares.", "zero_of_the_shifts": "The blank only adds HfO₂ to HfO₂, which should shift nothing, yet its vacuum step lies 0.26 ± 0.05 V from that of the stack with no layer, for an unknown cause. So the zero of these shifts is unsure by about that much, and those from the blank were mostly more negative than the measured ones.", "threshold_shift_of_all_cells_V": {"mean": -1.085, "standard_error": 0.088, "cells": 127, "mean_from_the_stack_with_no_layer": -0.816}, "r2SCAN": {"vacuum_step_hafnia_less_silica_eV": 1.401, "slab_gap_eV": 2.88, "highest_filled_state_shares": {"O": 0.96, "Si": 0.0, "Hf": 0.04, "Ca": 0.0, "Sr": 0.0}, "lowest_empty_state_shares": {"O": 0.66, "Si": 0.32, "Hf": 0.0, "Ca": 0.0, "Sr": 0.02}, "threshold_shift_V": -3.028, "largest_force_left_eV_per_angstrom": 0.094, "dopants": {"Ca": {"effective_coordination_number": 5.53, "oxygen_bond_angstrom": 2.335, "share_of_its_oxygens_on_Si": 0.83, "share_of_its_oxygens_on_Hf": 0.33}, "Sr": {"effective_coordination_number": 4.88, "oxygen_bond_angstrom": 2.514, "share_of_its_oxygens_on_Si": 0.71, "share_of_its_oxygens_on_Hf": 0.43}}, "Si_O_Si_bridges": 41, "oxygens_on_one_Si": 14, "O_O_bonds": 0}, "structure_from_the_learned_potentials": {"cell_angstrom": [10.5, 10.5, 29.0], "elements": "O O O Si O Si Si Si O O O O O O Si O Si Si O O O O O O Si O Si O O Si Si Si O Si O O O Si Si O O O O O O O O Si O O O Si O Si O O O O O O Si O Si O Si O Si O Si O Si O O O O O O O Hf O O O O O O Hf Hf Hf O Hf O Hf O O Hf O O O O O O O O O O Hf O O Hf O O O O Hf O Hf Hf O O O O Hf O Hf O O Hf O O O Hf Hf O O Hf Hf Hf Hf O Hf Hf O O Hf O Ca Sr Sr Sr Sr O O O Sr O O Ca Sr O O", "tags": "1010001111111110011110001100010101011111001110111010111000000010011100001121121121221222111112221212112112221122111122222121122111112122222122211111111111111111", "positions_angstrom": [[5.625, 9.972, 9.684], [4.009, 0.845, 5.802], [1.045, 3.529, 15.214], [4.506, 9.771, 5.917], [3.148, 3.468, 6.27], [2.521, 4.906, 6.866], [3.505, 4.852, 9.81], [9.364, 2.934, 9.275], [1.59, 0.296, 14.461], [0.784, 7.38, 12.985], [9.209, 2.686, 14.16], [8.313, 0.673, 10.861], [2.223, 4.15, 10.559], [5.537, 8.543, 13.695], [5.639, 2.455, 16.393], [4.399, 2.02, 8.163], [7.486, 9.611, 6.109], [4.606, 2.279, 9.731], [5.108, 3.988, 16.424], [3.117, 1.721, 10.266], [7.38, 9.188, 12.178], [7.993, 0.663, 5.968], [10.472, 0.589, 6.352], [8.596, 8.468, 5.695], [7.406, 1.977, 11.154], [6.328, 6.932, 11.589], [9.773, 7.464, 6.25], [3.448, 8.718, 5.206], [9.188, 4.302, 8.38], [1.746, 2.598, 10.75], [3.411, 1.947, 6.865], [6.74, 7.823, 12.947], [0.634, 7.739, 5.361], [10.071, 2.933, 15.57], [2.069, 1.305, 7.523], [9.913, 9.49, 12.199], [1.465, 1.914, 12.182], [8.596, 9.652, 11.272], [0.783, 8.575, 11.966], [8.286, 3.153, 10.474], [2.666, 6.396, 6.158], [0.243, 10.16, 8.748], [8.817, 8.762, 9.928], [4.746, 3.845, 9.97], [1.898, 9.785, 11.997], [9.349, 5.873, 6.178], [5.905, 1.768, 10.543], [2.184, 0.62, 13.002], [0.81, 8.158, 10.31], [8.902, 1.745, 8.246], [7.125, 2.084, 12.727], [9.834, 4.478, 6.891], [3.947, 6.16, 10.54], [7.588, 2.939, 14.066], [0.363, 2.571, 9.849], [1.863, 9.152, 7.046], [10.144, 7.732, 7.827], [6.03, 9.548, 5.336], [9.42, 3.087, 6.086], [0.948, 4.583, 7.04], [9.185, 1.55, 6.646], [3.348, 5.159, 8.224], [5.118, 7.286, 10.536], [7.209, 9.273, 7.672], [2.166, 7.961, 5.932], [6.822, 2.204, 15.31], [10.228, 8.638, 9.17], [7.865, 7.204, 13.891], [1.078, 0.036, 7.408], [4.611, 9.432, 7.515], [5.838, 8.989, 8.47], [5.655, 7.423, 8.858], [10.104, 1.42, 16.253], [0.581, 6.006, 18.144], [1.626, 4.33, 23.741], [3.259, 9.723, 17.966], [8.324, 7.87, 19.773], [4.065, 0.821, 23.791], [9.787, 0.856, 18.404], [8.251, 4.404, 19.892], [1.662, 2.583, 21.785], [8.608, 9.641, 17.917], [1.625, 0.83, 23.738], [6.878, 7.824, 23.742], [0.5, 0.852, 20.103], [5.503, 4.324, 22.268], [0.255, 4.326, 22.266], [8.171, 6.073, 23.366], [0.484, 4.332, 20.134], [7.252, 2.545, 19.702], [3.033, 0.801, 19.94], [1.876, 6.06, 19.688], [8.496, 6.122, 18.002], [4.068, 4.323, 23.792], [5.503, 0.822, 22.269], [9.316, 0.826, 23.794], [3.038, 4.342, 20.003], [1.664, 9.574, 21.784], [5.789, 7.827, 20.123], [9.319, 4.325, 23.791], [10.274, 7.676, 16.217], [0.515, 7.84, 20.037], [9.634, 2.577, 21.976], [4.53, 1.261, 16.287], [8.689, 2.586, 18.284], [8.169, 9.572, 23.367], [9.639, 9.578, 21.978], [4.386, 2.572, 21.978], [7.185, 9.534, 19.593], [3.211, 5.896, 18.078], [6.913, 6.075, 21.783], [9.637, 6.075, 21.972], [3.019, 7.832, 19.705], [4.469, 4.396, 18.475], [5.766, 9.528, 18.12], [9.692, 4.388, 18.413], [8.168, 2.574, 23.369], [4.388, 9.572, 21.976], [6.914, 9.569, 21.785], [6.878, 4.327, 23.739], [1.627, 7.823, 23.735], [4.507, 0.74, 18.51], [1.664, 6.071, 21.779], [9.819, 7.87, 18.182], [5.771, 0.842, 20.124], [4.388, 6.072, 21.976], [0.252, 0.828, 22.268], [5.752, 4.216, 20.04], [6.088, 2.246, 17.981], [5.778, 6.13, 18.15], [1.891, 9.58, 19.614], [1.955, 2.607, 19.722], [9.319, 7.823, 23.788], [8.298, 0.756, 19.893], [0.255, 7.824, 22.263], [5.506, 7.822, 22.269], [2.919, 6.072, 23.364], [2.918, 2.574, 23.367], [4.068, 7.822, 23.792], [7.173, 6.184, 19.651], [2.919, 9.571, 23.366], [6.911, 2.573, 21.786], [6.875, 0.823, 23.739], [4.432, 7.843, 18.213], [7.348, 4.492, 13.973], [2.117, 1.899, 16.281], [9.591, 5.613, 13.756], [6.88, 5.861, 15.944], [1.865, 6.297, 16.079], [4.064, 9.635, 15.168], [3.763, 0.763, 13.093], [3.986, 7.602, 16.316], [4.246, 8.475, 11.134], [3.021, 9.674, 9.683], [0.744, 2.65, 18.143], [9.334, 4.203, 16.301], [5.341, 10.229, 11.983], [9.89, 9.699, 15.099], [3.442, 2.59, 18.205], [0.597, 9.674, 18.082]]}, "structure_after_r2SCAN": {"cell_angstrom": [10.5, 10.5, 29.0], "elements": "O O O Si O Si Si Si O O O O O O Si O Si Si O O O O O O Si O Si O O Si Si Si O Si O O O Si Si O O O O O O O O Si O O O Si O Si O O O O O O Si O Si O Si O Si O Si O Si O O O O O O O Hf O O O O O O Hf Hf Hf O Hf O Hf O O Hf O O O O O O O O O O Hf O O Hf O O O O Hf O Hf Hf O O O O Hf O Hf O O Hf O O O Hf Hf O O Hf Hf Hf Hf O Hf Hf O O Hf O Ca Sr Sr Sr Sr O O O Sr O O Ca Sr O O", "tags": "1010001111111110011110001100010101011111001110111010111000000010011100001121121121221222111112221212112112221122111122222121122111112122222122211111111111111111", "positions_angstrom": [[5.633, 9.962, 9.685], [4.009, 0.845, 5.802], [0.976, 3.322, 14.98], [4.506, 9.771, 5.917], [3.148, 3.468, 6.27], [2.521, 4.906, 6.866], [3.48, 4.868, 9.821], [9.342, 2.941, 9.276], [1.509, 0.177, 14.354], [0.817, 7.45, 13.03], [9.025, 2.654, 13.998], [8.297, 0.745, 10.93], [2.187, 4.171, 10.539], [5.394, 8.557, 13.591], [5.377, 2.423, 16.198], [4.399, 2.02, 8.163], [7.486, 9.611, 6.109], [4.576, 2.303, 9.727], [4.693, 3.895, 16.145], [3.081, 1.757, 10.244], [7.308, 9.243, 12.131], [7.993, 0.663, 5.968], [10.472, 0.589, 6.352], [8.596, 8.468, 5.695], [7.348, 2.039, 11.135], [6.29, 6.964, 11.56], [9.773, 7.464, 6.25], [3.448, 8.718, 5.206], [9.188, 4.302, 8.38], [1.707, 2.622, 10.742], [3.411, 1.947, 6.865], [6.662, 7.897, 12.897], [0.634, 7.739, 5.361], [9.983, 2.797, 15.349], [2.069, 1.305, 7.523], [9.856, 9.463, 12.175], [1.395, 1.931, 12.152], [8.551, 9.701, 11.263], [0.751, 8.581, 11.955], [8.246, 3.186, 10.438], [2.666, 6.396, 6.158], [0.243, 10.16, 8.748], [8.768, 8.843, 9.893], [4.718, 3.863, 9.984], [1.824, 9.831, 11.866], [9.349, 5.873, 6.178], [5.901, 1.758, 10.435], [2.107, 0.618, 12.934], [0.75, 8.122, 10.3], [8.902, 1.745, 8.246], [6.905, 2.24, 12.644], [9.834, 4.478, 6.891], [3.917, 6.18, 10.542], [7.43, 3.023, 14.012], [0.343, 2.581, 9.818], [1.863, 9.152, 7.046], [10.144, 7.732, 7.827], [6.03, 9.548, 5.336], [9.42, 3.087, 6.086], [0.948, 4.583, 7.04], [9.185, 1.55, 6.646], [3.348, 5.159, 8.224], [5.083, 7.31, 10.516], [7.209, 9.273, 7.672], [2.166, 7.961, 5.932], [6.628, 2.227, 15.191], [10.19, 8.646, 9.176], [7.732, 7.345, 13.915], [1.078, 0.036, 7.408], [4.611, 9.432, 7.515], [5.838, 8.989, 8.47], [5.655, 7.423, 8.858], [9.95, 1.289, 16.022], [0.451, 5.837, 17.924], [1.432, 4.192, 23.523], [3.109, 9.54, 17.736], [8.146, 7.73, 19.571], [3.871, 0.683, 23.573], [9.598, 0.72, 18.182], [8.089, 4.255, 19.694], [1.468, 2.445, 21.566], [8.447, 9.468, 17.682], [1.431, 0.692, 23.519], [6.684, 7.686, 23.524], [0.315, 0.701, 19.871], [5.309, 4.186, 22.05], [0.061, 4.188, 22.048], [7.977, 5.935, 23.148], [0.319, 4.186, 19.916], [7.073, 2.426, 19.494], [2.854, 0.636, 19.714], [1.705, 5.921, 19.491], [8.362, 5.981, 17.808], [3.874, 4.185, 23.574], [5.309, 0.684, 22.051], [9.122, 0.688, 23.575], [2.868, 4.199, 19.801], [1.47, 9.436, 21.565], [5.597, 7.686, 19.872], [9.125, 4.187, 23.573], [10.16, 7.441, 16.002], [0.323, 7.706, 19.785], [9.44, 2.44, 21.758], [4.377, 1.136, 16.113], [8.482, 2.445, 18.047], [7.975, 9.434, 23.149], [9.445, 9.44, 21.76], [4.192, 2.434, 21.76], [7.028, 9.401, 19.378], [3.082, 5.802, 17.926], [6.719, 5.937, 21.564], [9.443, 5.937, 21.754], [2.832, 7.716, 19.542], [4.3, 4.229, 18.326], [5.606, 9.412, 17.912], [9.533, 4.233, 18.212], [7.974, 2.437, 23.15], [4.194, 9.434, 21.757], [6.72, 9.431, 21.566], [6.684, 4.189, 23.52], [1.433, 7.685, 23.517], [4.329, 0.604, 18.313], [1.47, 5.933, 21.561], [9.64, 7.676, 17.987], [5.6, 0.73, 19.885], [4.194, 5.934, 21.757], [0.058, 0.69, 22.05], [5.586, 4.09, 19.869], [5.812, 2.326, 17.8], [5.619, 5.94, 17.964], [1.687, 9.445, 19.384], [1.759, 2.46, 19.522], [9.125, 7.685, 23.57], [8.12, 0.616, 19.657], [0.061, 7.686, 22.045], [5.312, 7.684, 22.05], [2.725, 5.934, 23.146], [2.724, 2.436, 23.149], [3.874, 7.684, 23.574], [7.022, 6.016, 19.439], [2.725, 9.433, 23.148], [6.717, 2.435, 21.567], [6.681, 0.685, 23.52], [4.29, 7.699, 18.12], [7.201, 4.579, 13.995], [1.961, 1.745, 16.157], [9.419, 5.782, 14.229], [6.046, 6.051, 15.567], [1.852, 6.024, 15.905], [3.828, 9.482, 15.111], [3.679, 0.784, 13.022], [4.04, 7.373, 16.12], [4.196, 8.506, 11.078], [2.978, 9.705, 9.661], [0.55, 2.5, 17.942], [9.342, 4.067, 16.136], [5.285, 10.297, 11.987], [9.808, 9.543, 15.022], [3.229, 2.443, 18.024], [0.438, 9.561, 17.802]]}, "run_times": ["melt and quench of 2 cells with the learned potential PET-MAD, 64 runs (160 atoms): 2,532 to 5,174 s each on 4 vCPUs (AMD EPYC, Intel Xeon).", "r²SCAN relaxation, 127 runs (160 atoms): 103 to 1,049 s each on 16 vCPUs (AMD EPYC, Intel Xeon).", "HSE06 single point, 4 runs (160 atoms): 415 to 643 s each on 16 vCPUs (AMD EPYC)."]}